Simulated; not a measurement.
{"material": "amorphous SiO₂/largely crystalline HfO₂ with an oxide layer of 50% Al and 50% Eu", "family": "dipole layers between amorphous silica and largely crystalline hafnia", "design": {"dopant": "Eu", "codopant": "Al", "share": 50}, "added_cations_1e14_per_cm2": {"Al": 3.63, "Eu": 3.63}, "method": "Learned potentials made this structure. NEP89 quenched the two films, and PET-MAD relaxed them, and then, with every mass set to 25 u, melted the middle of the stack at 5000 K, held it at 3200 K for 4.5 ps, cooled it to 1400 K in 9 ps and then to 100 K, and relaxed it. r²SCAN in VASP at 420 eV (PAW, Γ point, dipole correction) then relaxed it for up to 12 steps, towards 0.12 eV/Å. Atoms tagged 0 stayed where the potentials put them, and those tagged 2 moved as one body. A threshold shift is the vacuum step of a blank, which is the same stack with a layer of HfO₂, less this stack's. The learned potential is poor for open 4f shells, so it melted Y in place of Eu, and only the DFT relaxation tells the two apart. There Eu is trivalent, with its 4f electrons held in the core, so their levels are left out of the gap. Our DFT code has no PAW file of Eu, Gd or Yb with 4f in the core, so VASP calculated these cells. The undoped ones are our DFT code's.", "check_against_measurements": "This method missed its check: for six elements, differences between mean shifts were 0.32 V off, where 0.25 was allowed and predicting no change gives 0.44. That supports a large change's direction, and not its size. The other quantities are unchecked. Measured with Al alone, in other stacks: +40 mV for each 10¹⁴/cm² (Suarez-Segovia et al., IEEE Electron Device Letters), and +0.12 V for 0.56 nm of its oxide (Zheng et al., IEEE Transactions on Electron Devices, 2022). No measured shift was compared for Eu.", "limits": "There is no silicon channel, gate metal or fixed charge, and the layer was put at the interface by hand. The potentials have no explicit long-range electrostatics. PET-MAD's energies favour large dipoles more than r²SCAN's do, so it probably exaggerates differences between layers. The slab's free faces can set its gap. The melt's height is fixed by an assumed volume for each oxide, which the added thickness mostly repeats.", "note": "This is one small glass. Its step scatters from glass to glass by 0.6 to 1.2 V, depending on the layer, so only the mean of many is a prediction. A state's shares are of its weight inside VASP's PAW spheres, and another division would give other shares.", "zero_of_the_shifts": "The blank only adds HfO₂ to HfO₂, which should shift nothing, yet its vacuum step lies 0.26 ± 0.05 V from that of the stack with no layer, for an unknown cause. So the zero of these shifts is unsure by about that much, and those from the blank were mostly more negative than the measured ones. This layer's mean shift is negative from the blank and positive from the stack with no layer, so the calculation doesn't show which way it moves a threshold.", "threshold_shift_of_all_cells_V": {"mean": -0.202, "standard_error": 0.072, "cells": 128, "mean_from_the_stack_with_no_layer": 0.062}, "r2SCAN": {"vacuum_step_hafnia_less_silica_eV": -0.758, "slab_gap_eV": 4.334, "highest_filled_state_shares": {"O": 0.95, "Si": 0.0, "Hf": 0.05, "Al": 0.0, "Eu": 0.0}, "lowest_empty_state_shares": {"O": 0.3, "Si": 0.05, "Hf": 0.14, "Al": 0.06, "Eu": 0.45}, "threshold_shift_V": -0.886, "largest_force_left_eV_per_angstrom": 0.065, "dopants": {"Al": {"effective_coordination_number": 4.0, "oxygen_bond_angstrom": 1.794, "share_of_its_oxygens_on_Si": 0.23, "share_of_its_oxygens_on_Hf": 0.62}, "Eu": {"effective_coordination_number": 5.28, "oxygen_bond_angstrom": 2.319, "share_of_its_oxygens_on_Si": 0.14, "share_of_its_oxygens_on_Hf": 0.9}}, "Si_O_Si_bridges": 43, "oxygens_on_one_Si": 10, "O_O_bonds": 0}, "structure_from_the_learned_potentials": {"cell_angstrom": [10.5, 10.5, 29.0], "elements": "O Si Si O O Si Si O O Si O O Si O O O O O Si O O O O O O O O O Si O O Si O O O Si Si O O O Si O O O Si O O Si O O Si Si Si O Si O O O O Si O O Si Si Si O Si Si O O O O O O Hf O Hf Hf O O O O Hf Hf O Hf O O O O O O Hf Hf O O Hf Hf O O Hf O O Hf Hf O O O O Hf Hf O O Hf O O Hf O O O O O Hf O O Hf O Hf O Hf O O O O Hf O O O Hf O O O O Hf Al O O Al Eu O O O O Eu O Eu O O Al Eu O Al O O", "tags": "01110100000101101000111101010101000000001111011110100011100101011101100111221122212122111222121122112212222111121121112212121211122222121122112111111111111111111111", "positions_angstrom": [[0.079, 10.281, 7.693], [10.318, 6.368, 16.664], [7.09, 5.745, 11.026], [0.652, 3.459, 9.791], [1.404, 2.57, 7.489], [6.979, 3.47, 9.104], [5.028, 10.358, 7.057], [2.867, 2.865, 5.379], [10.083, 4.404, 7.712], [9.795, 4.608, 6.101], [2.537, 8.238, 8.461], [8.437, 3.09, 9.635], [1.362, 2.436, 5.867], [9.226, 9.228, 11.748], [4.882, 0.504, 11.24], [9.0, 10.304, 5.534], [8.09, 7.023, 10.771], [5.268, 10.115, 8.636], [1.043, 3.939, 8.289], [8.203, 4.44, 5.75], [8.665, 9.16, 9.213], [5.688, 6.416, 11.486], [3.381, 6.826, 16.555], [0.706, 9.292, 9.978], [4.459, 1.349, 6.753], [0.694, 0.449, 12.29], [0.972, 0.906, 5.477], [4.408, 8.387, 10.347], [0.024, 10.211, 6.055], [1.004, 5.976, 13.017], [4.045, 9.175, 6.524], [5.116, 2.232, 11.241], [6.815, 3.069, 7.533], [0.403, 8.743, 5.534], [2.076, 5.134, 7.894], [9.358, 0.05, 8.745], [3.682, 5.298, 8.116], [0.218, 3.483, 5.34], [10.279, 6.094, 5.651], [7.656, 1.917, 5.414], [4.309, 6.807, 10.786], [1.166, 8.446, 12.321], [0.745, 7.286, 17.662], [6.326, 2.155, 12.394], [0.621, 7.326, 6.274], [3.961, 5.665, 9.669], [0.726, 5.571, 15.588], [5.308, 9.712, 10.205], [6.737, 9.362, 10.865], [2.228, 7.192, 6.063], [0.315, 9.577, 11.56], [4.264, 2.882, 6.225], [7.805, 0.562, 6.279], [8.265, 0.832, 7.824], [9.821, 2.632, 10.311], [5.755, 2.64, 9.833], [6.828, 5.025, 9.562], [6.435, 10.212, 6.275], [4.238, 3.925, 7.482], [1.544, 6.948, 11.848], [4.31, 6.599, 7.362], [1.068, 6.77, 10.29], [3.308, 7.849, 7.072], [1.775, 6.194, 14.474], [1.085, 7.94, 9.128], [9.86, 1.039, 9.915], [7.058, 3.302, 5.962], [8.173, 8.635, 10.671], [3.15, 6.794, 11.884], [5.545, 3.432, 5.345], [0.199, 7.421, 7.859], [8.244, 2.657, 14.353], [9.781, 7.175, 19.978], [3.682, 3.613, 16.103], [4.239, 3.675, 22.134], [0.357, 3.678, 23.608], [7.337, 7.183, 16.829], [3.559, 3.082, 14.072], [5.654, 5.43, 21.651], [3.125, 5.425, 21.846], [2.799, 0.174, 23.656], [9.754, 2.798, 11.893], [6.903, 1.924, 23.234], [3.071, 7.145, 18.487], [8.376, 5.426, 21.846], [6.904, 8.924, 23.234], [4.511, 0.043, 19.995], [7.484, 1.194, 16.563], [6.813, 3.551, 18.951], [8.048, 7.174, 23.658], [5.608, 3.678, 23.606], [5.652, 1.928, 21.649], [5.715, 1.87, 19.536], [1.654, 8.923, 23.236], [4.443, 1.689, 18.02], [4.52, 5.306, 18.021], [1.654, 5.424, 23.237], [4.24, 7.176, 22.135], [9.436, 5.362, 17.603], [1.877, 7.819, 14.778], [1.653, 1.924, 23.234], [0.358, 0.178, 23.607], [9.152, 1.799, 18.181], [9.491, 3.675, 22.134], [9.49, 7.177, 22.134], [0.357, 7.18, 23.61], [0.403, 1.929, 21.651], [7.011, 0.314, 19.322], [9.873, 0.131, 20.078], [0.134, 8.896, 19.385], [5.798, 5.272, 19.508], [3.126, 8.924, 21.846], [4.516, 8.911, 17.864], [0.171, 5.326, 19.424], [8.049, 0.174, 23.657], [4.446, 3.61, 20.04], [10.482, 1.869, 13.456], [5.777, 7.349, 15.611], [2.798, 7.172, 23.659], [3.125, 1.927, 21.845], [5.567, 4.064, 14.297], [8.375, 8.926, 21.846], [4.815, 5.327, 15.876], [2.8, 3.674, 23.66], [4.515, 7.206, 19.974], [9.489, 0.176, 22.133], [6.816, 5.176, 16.576], [0.081, 2.052, 19.473], [1.889, 1.373, 18.929], [4.239, 0.176, 22.133], [5.607, 0.18, 23.607], [0.405, 5.43, 21.652], [8.376, 1.926, 21.844], [5.607, 7.178, 23.61], [5.941, 8.925, 19.309], [0.404, 8.928, 21.65], [4.232, 1.177, 14.12], [1.589, 2.723, 14.071], [6.904, 5.424, 23.236], [5.654, 8.928, 21.651], [9.814, 9.709, 17.684], [9.588, 3.764, 20.11], [8.05, 3.674, 23.659], [3.192, 0.072, 18.292], [5.625, 0.709, 13.235], [3.199, 5.412, 14.354], [9.239, 7.399, 15.969], [7.007, 3.568, 13.374], [3.022, 3.523, 18.205], [2.118, 8.915, 19.14], [3.925, 3.0, 11.943], [7.528, 4.73, 12.18], [2.135, 5.634, 19.307], [8.072, 3.381, 17.102], [0.87, 3.648, 18.403], [3.895, 8.63, 15.573], [6.864, 10.42, 14.051], [6.811, 6.928, 18.856], [7.981, 0.918, 14.929], [0.395, 9.305, 15.823], [9.724, 0.441, 14.786], [8.22, 0.199, 17.9], [2.408, 10.017, 16.475], [7.261, 9.058, 17.653]]}, "structure_after_r2SCAN": {"cell_angstrom": [10.5, 10.5, 29.0], "elements": "O Si Si O O Si Si O O Si O O Si O O O O O Si O O O O O O O O O Si O O Si O O O Si Si O O O Si O O O Si O O Si O O Si Si Si O Si O O O O Si O O Si Si Si O Si Si O O O O O O Hf O Hf Hf O O O O Hf Hf O Hf O O O O O O Hf Hf O O Hf Hf O O Hf O O Hf Hf O O O O Hf Hf O O Hf O O Hf O O O O O Hf O O Hf O Hf O Hf O O O O Hf O O O Hf O O O O Hf Al O O Al Eu O O O O Eu O Eu O O Al Eu O Al O O", "tags": "01110100000101101000111101010101000000001111011110100011100101011101100111221122212122111222121122112212222111121121112212121211122222121122112111111111111111111111", "positions_angstrom": [[0.079, 10.281, 7.693], [10.561, 5.708, 16.464], [7.127, 5.611, 11.079], [0.671, 3.45, 9.794], [1.404, 2.57, 7.489], [7.023, 3.396, 9.111], [5.028, 10.358, 7.057], [2.867, 2.865, 5.379], [10.083, 4.404, 7.712], [9.795, 4.608, 6.101], [2.537, 8.238, 8.461], [8.486, 3.052, 9.662], [1.362, 2.436, 5.867], [9.192, 9.158, 11.741], [4.902, 0.313, 11.164], [9.0, 10.304, 5.534], [8.109, 6.913, 10.787], [5.268, 10.115, 8.636], [1.043, 3.939, 8.289], [8.203, 4.44, 5.75], [8.689, 9.133, 9.208], [5.715, 6.276, 11.555], [3.614, 6.104, 16.363], [0.724, 9.13, 10.04], [4.459, 1.349, 6.753], [0.819, 0.212, 12.231], [0.972, 0.906, 5.477], [4.502, 8.206, 10.216], [0.024, 10.211, 6.055], [1.197, 5.508, 12.813], [4.045, 9.175, 6.524], [5.206, 2.019, 11.162], [6.815, 3.069, 7.533], [0.403, 8.743, 5.534], [2.076, 5.134, 7.894], [9.358, 0.05, 8.745], [3.682, 5.298, 8.116], [0.218, 3.483, 5.34], [10.279, 6.094, 5.651], [7.656, 1.917, 5.414], [4.363, 6.688, 10.8], [0.933, 8.101, 12.427], [0.997, 6.641, 17.42], [6.478, 1.837, 12.236], [0.621, 7.326, 6.274], [3.974, 5.573, 9.683], [0.957, 4.923, 15.369], [5.333, 9.567, 10.136], [6.747, 9.227, 10.821], [2.228, 7.192, 6.063], [0.304, 9.35, 11.603], [4.264, 2.882, 6.225], [7.805, 0.562, 6.279], [8.265, 0.832, 7.824], [9.876, 2.583, 10.338], [5.828, 2.486, 9.771], [6.822, 4.935, 9.602], [6.435, 10.212, 6.275], [4.238, 3.925, 7.482], [1.578, 6.726, 11.833], [4.31, 6.599, 7.362], [1.162, 6.628, 10.246], [3.308, 7.849, 7.072], [2.002, 5.576, 14.274], [1.117, 7.842, 9.136], [9.907, 1.002, 9.908], [7.058, 3.302, 5.962], [8.191, 8.53, 10.642], [3.199, 6.844, 11.893], [5.545, 3.432, 5.345], [0.199, 7.421, 7.859], [8.399, 2.154, 14.258], [10.029, 6.32, 19.763], [3.872, 2.971, 15.935], [4.479, 2.796, 21.925], [0.597, 2.799, 23.4], [7.614, 6.384, 16.713], [3.646, 2.589, 13.947], [5.895, 4.551, 21.442], [3.365, 4.546, 21.637], [3.039, -0.705, 23.448], [9.849, 2.642, 11.931], [7.143, 1.045, 23.026], [3.299, 6.348, 18.297], [8.616, 4.546, 21.638], [7.144, 8.045, 23.026], [4.742, -0.788, 19.819], [7.654, 0.416, 16.391], [7.022, 2.722, 18.794], [8.288, 6.294, 23.449], [5.848, 2.799, 23.398], [5.892, 1.049, 21.44], [5.933, 1.044, 19.342], [1.894, 8.044, 23.027], [4.659, 0.852, 17.837], [4.691, 4.556, 17.88], [1.894, 4.545, 23.028], [4.48, 6.296, 21.927], [9.684, 4.696, 17.414], [2.149, 7.183, 14.588], [1.894, 1.045, 23.026], [0.598, -0.701, 23.399], [9.353, 0.92, 18.018], [9.731, 2.796, 21.926], [9.73, 6.298, 21.926], [0.597, 6.3, 23.402], [0.643, 1.05, 21.442], [7.214, -0.514, 19.132], [10.109, -0.742, 19.882], [0.369, 8.044, 19.159], [6.013, 4.453, 19.314], [3.366, 8.045, 21.638], [4.731, 8.103, 17.719], [0.357, 4.461, 19.246], [8.289, -0.705, 23.448], [4.683, 2.77, 19.848], [10.541, 1.551, 13.428], [6.067, 6.577, 15.495], [3.038, 6.293, 23.45], [3.365, 1.048, 21.636], [5.756, 3.514, 14.197], [8.616, 8.047, 21.638], [5.059, 4.65, 15.778], [3.04, 2.795, 23.451], [4.717, 6.356, 19.797], [9.729, -0.703, 21.924], [7.0, 4.416, 16.548], [0.28, 1.175, 19.296], [2.101, 0.562, 18.764], [4.479, -0.703, 21.925], [5.847, -0.7, 23.398], [0.645, 4.55, 21.443], [8.616, 1.047, 21.636], [5.847, 6.299, 23.401], [6.159, 8.103, 19.15], [0.644, 8.049, 21.442], [4.359, 0.725, 13.89], [1.679, 2.282, 14.063], [7.144, 4.545, 23.027], [5.894, 8.049, 21.443], [10.016, 8.908, 17.482], [9.786, 2.89, 19.911], [8.29, 2.795, 23.45], [3.413, -0.744, 18.164], [5.766, 0.336, 13.011], [3.403, 4.778, 14.125], [9.44, 6.675, 15.752], [7.202, 3.176, 13.262], [3.189, 2.706, 18.023], [2.353, 8.109, 18.987], [4.013, 2.761, 11.865], [7.58, 4.528, 12.176], [2.283, 4.841, 19.049], [8.376, 2.622, 16.981], [0.975, 2.802, 18.167], [4.2, 7.95, 15.375], [7.002, 9.976, 13.758], [7.03, 6.133, 18.732], [8.129, 0.339, 14.738], [0.622, 8.702, 15.566], [9.882, -0.037, 14.613], [8.408, -0.628, 17.702], [2.661, 9.319, 16.323], [7.472, 8.242, 17.486]]}, "run_times": ["melt and quench of 2 cells with the learned potential PET-MAD, 64 runs (164 atoms): 2,429 to 6,359 s each on 4 vCPUs (AMD EPYC, Intel Xeon).", "r²SCAN relaxation in VASP, 128 runs (164 atoms): 1,006 to 4,947 s each on 16 vCPUs (AMD EPYC, Intel Xeon).", "HSE06 single point in VASP, 4 runs (164 atoms): 1,212 to 1,855 s each on 16 vCPUs (AMD EPYC)."]}